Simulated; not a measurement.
{"formula": "C2H3CuN4", "space_group": "P2_1/c", "property": "Seebeck coefficient against doping and temperature", "of": {"carriers": "holes"}, "method": {"name": "Boltzmann equation at a constant relaxation time, on r²SCAN's bands with spin–orbit coupling and without rVV10", "program": "The DFT code and BoltzTraP2 26.3.1", "known_error": "In our only tests with gaps over 1 eV in r²SCAN, on three oxides and TiCoSb, whose gaps reach 2.2 eV, it fell short of all 14 measured coefficients, typically by a third. Our checks add no k-points between the lines that a note describes, so a value can occasionally be off by several times what they show, above all where many bands cross near an edge, as in a supercell."}, "notes": ["Each mass is that of one parabolic band with as many holes and the same conductivity or Seebeck coefficient.", "While one sign of carrier conducts, the coefficient depends on how the relaxation time changes with energy, and not on its length. The second set of values has scattering in proportion to the density of states, which in doped crystals missed measurements by more, nearly always falling short, and sometimes had the wrong sign.", "The highest power factor is sought among the dopings of 10¹⁷ to 10²¹ per cm³ that give the coefficient the carriers' own sign, and leave the Fermi level within 0.5 eV of the gap.", "Doping only moves the Fermi level in the static crystal's bands, which is crude at 10²¹ per cm³. Phonon drag and polarons are left out, and whether the crystal can be so doped or so heated isn't calculated.", "The remaining notes are on the crystal's structure and ground state.", "The gap in r²SCAN+rVV10 is typically 20 to 30% too narrow, by our tests."], "caution": "Some of these results are doubtful; see the notes after them.", "values": {"net_doping_per_cm3": [1e+18, 1e+19, 1e+20, 1e+21], "seebeck_coefficient_microvolt_per_K": {"300 K": [718, 520, 322, 126], "600 K": [765, 566, 368, 166], "900 K": [790, 592, 393, 193]}, "seebeck_coefficient_with_scattering_by_density_of_states_microvolt_per_K": {"300 K": [699, 501, 304, 110], "600 K": [746, 548, 349, 146], "900 K": [771, 573, 374, 172]}, "seebeck_coefficient_by_axis_microvolt_per_K": {"best conducting": {"300 K": [720, 522, 323, 127], "600 K": [765, 567, 368, 167], "900 K": [791, 593, 394, 193]}, "second": {"300 K": [717, 518, 320, 124], "600 K": [763, 565, 366, 165], "900 K": [788, 590, 391, 190]}, "third": {"300 K": [728, 530, 337, 183], "600 K": [null, null, null, null], "900 K": [null, null, null, null]}}, "conductivity_over_relaxation_time_1e18_per_ohm_m_s": {"300 K": [0.0087, 0.087, 0.86, 8.1], "600 K": [0.0067, 0.067, 0.66, 6.0], "900 K": [0.0048, 0.048, 0.47, 4.3]}, "conductivity_over_relaxation_time_by_axis_1e18_per_ohm_m_s": {"best conducting": {"300 K": [0.013, 0.13, 1.3, 12], "600 K": [0.01, 0.1, 1.0, 9.3], "900 K": [0.0074, 0.074, 0.73, 6.7]}, "second": {"300 K": [0.013, 0.13, 1.2, 12], "600 K": [0.0095, 0.095, 0.94, 8.5], "900 K": [0.0068, 0.068, 0.67, 6.1]}, "third": {"300 K": [0.00011, 0.0011, 0.011, 0.11], "600 K": [null, null, null, null], "900 K": [null, null, null, null]}}, "fermi_level_below_the_valence_band_top_eV": {"300 K": [-0.16, -0.1, -0.04, 0.04], "600 K": [-0.37, -0.25, -0.13, 0.01], "900 K": [-0.6, -0.42, -0.24, -0.05]}, "conductivity_mass_in_electron_masses": {"300 K": [3.2, 3.3, 3.3, 3.5], "600 K": [4.2, 4.2, 4.3, 4.7], "900 K": [5.9, 5.9, 6.0, 6.6]}, "seebeck_mass_in_electron_masses": {"300 K": [5.7, 5.7, 5.6, 4.8], "600 K": [4.1, 4.1, 4.0, 3.6], "900 K": [3.3, 3.3, 3.3, 3.0]}, "highest_power_factor_over_relaxation_time_1e10_W_per_m_K2_s": {"300 K": 14, "600 K": 17, "900 K": 16}, "doping_at_that_power_factor_per_cm3": {"300 K": 5e+20, "600 K": 7e+20, "900 K": 9e+20}, "seebeck_coefficient_at_that_power_factor_microvolt_per_K": {"300 K": 177, "600 K": 194, "900 K": 199}, "gap_of_these_bands_eV": 2.39}, "structure": {"cell": {"a": 3.427, "b": 10.279, "c": 10.35, "beta": 97.38}, "sites": [["Cu", "4e", 0.1331, 0.1153, 0.3918], ["C", "4e", 0.0484, 0.1209, 0.7762], ["C", "4e", 0.2535, 0.2462, 0.1451], ["N", "4e", 0.0335, 0.0582, 0.6642], ["N", "4e", 0.1651, 0.1457, 0.5772], ["N", "4e", 0.1814, 0.2445, 0.7701], ["N", "4e", 0.3865, 0.134, 0.0929], ["H", "4e", 0.0371, 0.5771, 0.6368], ["H", "4e", 0.472, 0.6529, 0.4853], ["H", "4e", 0.4399, 0.5819, 0.3387]], "relaxed_in": "r²SCAN+rVV10", "starting_structure": "a measured one from the Crystallography Open Database"}, "ground_state": {"method": "r²SCAN+rVV10", "program": "dft", "energy_above_hull_meV_per_atom": 147, "magnetic_order": "none"}, "notes_on_the_results": {"notes": ["The bands have a gap of 2.39 eV, against a gap of 2.41 eV without spin–orbit coupling.", "Within 0.3 eV of their top, the valence bands have maxima at the zone-boundary point k = (0.5, 0, 0) (one valley), at the zone-boundary point k = (0.5, 0.5, −0.5) (one valley, 0.25 eV lower) and at the zone-boundary point k = (0.5, 0.5, −0.5) (one valley, 0.28 eV lower). Here k is in the reciprocal axes of the conventional cell. Valleys with a barrier of under 15 meV between them count as one. Where two bands cross, the interpolation can make the crossing look like a valley.", "The sums count the calculated bands' states within 1.2 eV of the band edges, with BoltzTraP2's limit on the Fermi function's argument (fd._FD_XMAX) set to 60. For the second set, our script finds the mean squared velocity at each energy in bins of 0.005 meV, on up to eight randomly shifted k-meshes.", "BoltzTraP2 interpolated the bands from 1,116 k-points that symmetry leaves distinct, and misses further points near the edges by about 1 meV. The crystal's lattice planes lie up to 10.3 Å apart, so each k-point near a band edge was put on a line of 16 across the zone, at right angles to those planes. As a check, the sums were repeated with lines of half as many, and with a Fourier series that is smoother from one line to the next, each time with other random shifts. That changes the given tables of Seebeck coefficients and conductivities by 5% or less, with a coefficient's size taken as at least 86 μV/K and at most 500. Any that it changes by over 5%, or doesn't give, is null, as is an axis's coefficient wherever its conductivity is. So is any mass or power factor that rests on one, or itself changes by over 10%, or whose best doping isn't settled.", "The values without an axis are for grains of all orientations side by side. In so low a symmetry the axes are the conductivity's principal ones, which are found anew at each doping and temperature. It can conduct under 5% as well along the third as it does at best, so the coefficient there is of little use.", "The remaining notes are on the crystal's structure and ground state.", "Its volume ends 7% smaller than in the measured structure from which it began. The calculation leaves out thermal and zero-point expansion."]}, "run_times": {"this_property": ["r²SCAN single point (40 atoms, 28 k-points): 16 s on 4 vCPUs (AMD EPYC).", "r²SCAN single point (40 atoms, 108 k-points): 14 s on 16 vCPUs (AMD EPYC).", "r²SCAN single point with band energies, 4 runs (40 atoms, 28 k-points): from 9 s (bands at 15 k-points) to 16 s (bands at 72 k-points) on 16 vCPUs (AMD EPYC), summing to 46 s.", "r²SCAN+SOC single point with band energies, 4 runs (40 atoms, 28 k-points): from 15 s (bands at 28 k-points) to 2.0 min (bands at 102 k-points) on 16 vCPUs, summing to 4.3 min.", "r²SCAN+SOC single point with band energies, 5 runs (40 atoms, 28 k-points): from 75 s (bands at 176 k-points) to 8.0 min (bands at 177 k-points) on 16 vCPUs (Intel Xeon), summing to 18 min.", "BoltzTraP2, band interpolation and Boltzmann transport, 3 runs (40 atoms, 24 bands): from 28 s (608 irreducible k-points) to 38 s (1,116 irreducible k-points) on 4 vCPUs (AMD EPYC), summing to 1.7 min.", "BoltzTraP2, band interpolation and search for valleys (40 atoms, 24 bands, 238 irreducible k-points): 2 s on 4 vCPUs (AMD EPYC).", "Together these used 6.2 vCPU-hours."]}}